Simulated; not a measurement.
{"formula": "La2Pd3AuSb4", "space_group": "P-4m2", "property": "Bader charges", "method": {"name": "r²SCAN, with Bader's analysis of the density", "program": "our DFT code", "known_error": "In our tests on over 100 crystals, our DFT code's and VASP's mean charges of an element differed by 0.01 e in the median, and by about 0.3 e at most, in perchlorates, where our DFT code's match a calculation with all the electrons."}, "notes": ["Sites are numbered by element in the order of the structure's list, and are given only where an element's atoms differ by 0.05 e or more.", "A Bader charge is not an oxidation state: in a salt it's usually smaller, and in an alloy it also counts how the atoms share the space.", "Our own script averages the atoms' charges, and gives any maximum of the density on a bond between two like atoms of a non-metal or metalloid to those atoms.", "Electrons between the atoms, as in an electride, count as an atom's unless the density has a maximum there.", "The values leave out spin–orbit coupling."], "structure": {"cell": {"a": 4.714, "c": 10.535}, "sites": [["La", "2g", 0, 0.5, 0.2439], ["Pd", "1a", 0, 0, 0], ["Pd", "2g", 0, 0.5, 0.6204], ["Au", "1b", 0.5, 0.5, 0], ["Sb", "1c", 0.5, 0.5, 0.5], ["Sb", "1d", 0, 0, 0.5], ["Sb", "2g", 0, 0.5, 0.8672]], "relaxed_in": "r²SCAN", "starting_structure": "a calculated one from the Alexandria database"}, "values": {"mean_charges_e": {"La": 1.62, "Pd": -0.72, "Au": -0.79, "Sb": -0.08}, "charges_of_unlike_sites_e": {"Pd1": -0.6, "Pd2": -0.77, "Sb1": -0.05, "Sb2": -0.03, "Sb3": -0.11}, "mean_basin_volumes_Å3": {"La": 23.8, "Pd": 21.3, "Au": 23.9, "Sb": 24.7}}, "ground_state": {"method": "r²SCAN", "program": "our DFT code", "energy_above_hull_meV_per_atom": 36, "magnetic_order": "none"}, "run_times": {"this_property": ["Our DFT code, r²SCAN single point with Bader charges (10 atoms, 384 k-points): 48 s on 4 vCPUs (Intel Xeon)."]}}